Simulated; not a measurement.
{"formula": "Hf2Nb4Al3C3", "space_group": "C2/c", "property": "Bader charges", "method": {"name": "r²SCAN, with Bader's analysis of the density", "program": "our DFT code", "known_error": "In our tests on over 100 crystals, our DFT code's and VASP's mean charges of an element differed by 0.01 e in the median, and by about 0.3 e at most, in perchlorates, where our DFT code's match a calculation with all the electrons."}, "notes": ["A Bader charge is not an oxidation state: in a salt it's usually smaller, and in an alloy it also counts how the atoms share the space.", "Our own script averages the atoms' charges, and gives any maximum of the density on a bond between two like atoms of a non-metal or metalloid to those atoms.", "Electrons between the atoms, as in an electride, count as an atom's unless the density has a maximum there.", "The values leave out spin–orbit coupling."], "structure": {"cell": {"a": 9.454, "b": 5.458, "c": 14.42, "beta": 102.72}, "sites": [["Hf", "8f", 0.0494, 0.0825, 0.9031], ["Nb", "8f", 0.1119, 0.4134, 0.0853], ["Nb", "8f", 0.2228, 0.4179, 0.4147], ["Al", "4e", 0, 0.5383, 0.25], ["Al", "8f", 0.1895, 0.1056, 0.2509], ["C", "4c", 0.25, 0.25, 0], ["C", "8f", 0.0834, 0.2501, 0.5]], "relaxed_in": "r²SCAN", "starting_structure": "a calculated one from the Open Quantum Materials Database"}, "values": {"mean_charges_e": {"Hf": 1.56, "Nb": 1.07, "Al": -0.5, "C": -1.95}, "mean_basin_volumes_Å3": {"Hf": 14.0, "Nb": 14.7, "Al": 19.7, "C": 11.8}}, "ground_state": {"method": "r²SCAN", "program": "our DFT code", "energy_above_hull_meV_per_atom": 34, "magnetic_order": "none"}, "run_times": {"this_property": ["Our DFT code, r²SCAN single point with Bader charges (24 atoms, 243 k-points): 51 s on 16 vCPUs (Intel Xeon)."]}}